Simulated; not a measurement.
{"formula": "K2SnCl6", "space_group": "P2_1/c", "property": "refractive index and optical absorption", "method": {"name": "r²SCAN+rVV10 by independent particles, moved to HSE06's gap, without excitons, local fields, phonons or spin–orbit coupling", "program": "dft", "known_error": "In our tests on 54 crystals with direct gaps over 1.2 eV, it missed the refractive index measured below the gap by 3% on average, while Abbe numbers were about a quarter too high, and absorption near the edge was often only half the measured."}, "notes": ["The onsets rest on HSE06's gap, which is too narrow in such halides, and leave out excitons, which lower a real edge and so take back part of that error. In our tests on five, that gap lay from 1.5 eV under the measured edge of absorption to 0.3 above it.", "The remaining notes are on the crystal's structure and ground state.", "The gap of a halide in r²SCAN+rVV10 is typically 25 to 35% too narrow, by our tests."], "structure": {"cell": {"a": 6.971, "b": 7.027, "c": 12.095, "beta": 124.76}, "sites": [["K", "4e", 0.2633, 0.044, 0.7514], ["Sn", "2a", 0, 0, 0], ["Cl", "4e", 0.1887, 0.0006, 0.2431], ["Cl", "4e", 0.2287, 0.7197, 0.0237], ["Cl", "4e", 0.3086, 0.2065, 0.0293]], "relaxed_in": "r²SCAN+rVV10", "starting_structure": "a calculated one from the Materials Project"}, "values": {"refractive_index_at_long_wavelengths": 1.73, "electronic_permittivity": 3.0, "refractive_index_at_589_nm": 1.76, "birefringence_at_long_wavelengths": 0.001, "birefringence_at_589_nm": 0.001, "abbe_number": 35, "onset_of_direct_absorption_at_1_per_μm_eV": 4.46, "onset_above_band_gap_eV": 0.33, "onset_of_direct_absorption_at_10_per_μm_eV": 4.86, "direct_absorption_at_589_nm_per_μm": 0, "efficiency_of_an_ideal_solar_cell_0.5_μm_thick_by_direct_absorption_percent": 0.0}, "measured": ["Measured on K2SnCl6 (cubic, Fm-3m): refractive index 1.657 (at 589 nm).", "Measured on K2SnCl6 (Fm-3m): refractive index 1.6517 (single crystal, at 656.3 nm).", "Measured on K2SnCl6 (Fm-3m): refractive index 1.657 (single crystal, at 589 nm, 298 K)."], "ground_state": {"method": "r²SCAN+rVV10", "program": "dft", "energy_above_hull_meV_per_atom": 0, "magnetic_order": "none"}, "notes_on_the_results": {"notes": ["Every transition is moved up by 0.86 eV, which makes the least direct gap 4.13 eV, as in HSE06. That is also its band gap.", "The transition across r²SCAN+rVV10's least direct gap, at Γ, is forbidden or nearly so: its Kane energy 2|p|²/m is under 0.01 eV. The first transition at that point whose mean Kane energy is 1 eV or more lies 0.36 eV higher.", "Direct absorption that is under 1 per μm, but can still matter in a thick piece, begins at the least direct gap of 4.13 eV.", "The polarisations' onsets lie close together: their spread, from where one reaches 1 per μm to where all do, is 0.06 eV.", "Up to 11 eV, the mean ε₂, smoothed by 0.1 eV, has peaks of 1.4 at 5.3 eV, 4.0 at 7.7 eV, 4.2 at 9.2 eV and 4.8 at 10.4 eV."]}, "run_times": {"this_property": ["HSE06 single point with band energies (18 atoms, 12 k-points, bands at 7 k-points): 31 s on 16 vCPUs (AMD EPYC).", "r²SCAN+rVV10 single point with independent-particle optics, 2 runs (18 atoms, 36 k-points): 38 s (1 k-point for the optics, 38 empty bands) and 9.8 min (87 empty bands, k·p interpolation between the k-points) on 4 vCPUs (AMD EPYC).", "Together these used 50 vCPU-minutes."]}}